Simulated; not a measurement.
{"formula": "Na2ZnMnO4", "space_group": "P2/m", "property": "electric field gradients and quadrupole couplings", "method": {"name": "r²SCAN+U (U = 1.7 eV on Mn)", "program": "dft", "known_error": "In our tests on 74 crystals, none a known magnet or with a U, 83 quadrupole couplings lay typically 10% from the measured ones, but small ones can be far off, and in four salts with nearly degenerate d orbitals Fe's Mössbauer splittings were mostly 1.6 to 3 times too large."}, "notes": ["The gradients are for atoms at rest. Vzz is the tensor's principal value of largest size. A coupling is the size of eQVzz/h, for the isotope's tabulated quadrupole moment Q (Stone, IAEA, INDC(NDS)-0833, 2021). A site's number counts its element's sites in the structure's order.", "The gradients are those of the magnetic state, whose order, uneven filling of the orbitals or slight distortion can give a site a gradient or an asymmetry that the structure's symmetry forbids. Where it makes a site's atoms differ, the largest is given. An NQR line leaves out the hyperfine field of that order, which would split it.", "The remaining notes are on the crystal's structure and ground state.", "In our tests on oxides, the gap in r²SCAN with a U missed measured ones by 0.5 eV on average, and was about as often too wide as too narrow.", "r²SCAN+U can choose the wrong magnetic order, or give one to a crystal that really has none."], "structure": {"cell": {"a": 5.282, "b": 2.959, "c": 5.562, "beta": 108.98}, "sites": [["Na", "1a", 0, 0, 0], ["Na", "1e", 0.5, 0.5, 0], ["Zn", "1f", 0, 0.5, 0.5], ["Mn", "1g", 0.5, 0, 0.5], ["O", "2m", 0.2593, 0, 0.6949], ["O", "2n", 0.2923, 0.5, 0.2989]], "relaxed_in": "r²SCAN+U (U = 1.7 eV on Mn)", "starting_structure": "a calculated one from the Alexandria database"}, "values": {"sites": {"Na1": {"Vzz_1e21_V_per_m2": -0.97, "asymmetry": 0.13, "Vzz_axis": "at 40° to its shortest bond (to O)", "isotope": "23Na", "quadrupole_coupling_size_MHz": 2.43, "highest_NQR_line_MHz": 1.22}, "Na2": {"Vzz_1e21_V_per_m2": -1.77, "asymmetry": 0.32, "Vzz_axis": "at 43° to its shortest bond (to O)", "isotope": "23Na", "quadrupole_coupling_size_MHz": 4.46, "highest_NQR_line_MHz": 2.27}, "Zn": {"Vzz_1e21_V_per_m2": 6.77, "asymmetry": 0.08, "isotope": "67Zn", "quadrupole_coupling_size_MHz": 20.0, "highest_NQR_line_MHz": 5.98}, "Mn": {"Vzz_1e21_V_per_m2": -5.52, "asymmetry": 0.4, "isotope": "55Mn", "quadrupole_coupling_size_MHz": 44.1, "highest_NQR_line_MHz": 12.8}, "O1": {"Vzz_1e21_V_per_m2": 6.54, "asymmetry": 0.03, "isotope": "17O", "quadrupole_coupling_size_MHz": 4.05, "highest_NQR_line_MHz": 1.21}, "O2": {"Vzz_1e21_V_per_m2": -7.59, "asymmetry": 0.39, "isotope": "17O", "quadrupole_coupling_size_MHz": 4.7, "highest_NQR_line_MHz": 1.37}}}, "ground_state": {"method": "r²SCAN+U", "program": "dft", "energy_above_hull_meV_per_atom": 26, "magnetic_order": "antiferromagnetic"}, "run_times": {"this_property": ["r²SCAN+U single point with electric field gradients (16 atoms, 240 k-points, spin-polarised): 29 s on 16 vCPUs (Intel Xeon)."]}}